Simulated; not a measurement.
{"formula": "Ta3Cr", "space_group": "P4/mmm", "property": "orbital make-up of the electronic states", "method": {"name": "r²SCAN, with Löwdin's projections of the states", "program": "our DFT code", "known_error": "In our tests on 61 crystals, our DFT code and VASP agreed within 0.05 eV on a centre and 1 point on a share nine times in ten, but another choice of orbitals often changes a share by 10 to 60% of itself, and typically moves a centre by 0.1 eV, or by 0.3 for an early metal's d and 0.7 for a metal's p."}, "notes": ["Our DFT code projects the states on free atoms' orbitals, made orthogonal by Löwdin's method, and our own script averages over energy, so counts and shares are approximate.", "A shell's centre is the mean energy of the middle 80% of its filled states, over all its element's atoms, and its marks are the means around their 10% and 90% points. Its count includes its share of the bonds, so a formally empty shell has one too.", "Energies are from the Fermi level, and states are counted down to −17 eV. A shell may have gaps between its marks, so its centre is a mean and needn't be a level. Weight in a distant band can pull a mark far out, and the centre too.", "Densities of states are of both spins, and are converged to about 5%, except beside narrow peaks and in dips. Those at the Fermi level are averaged over about 0.1 eV, so beside a steep edge they take in its tail.", "The rest of the states lies in shells that aren't named, such as most elements' outer s, or in no orbital, as between the atoms. Most metals' empty p shells aren't projected on, so their neighbours' counts and shares take in part of that weight.", "These states are calculated without spin–orbit coupling, which would split Ta 5d.", "The remaining notes are on the crystal's structure and ground state.", "r²SCAN puts the magnetic metals Cr, Fe and Co too low in energy beside many of their compounds, so one that has been made can seem unstable, most of all where that element is among its competing phases.", "r²SCAN can give a metal moments that are too large, or that the real one lacks, and can choose the wrong order."], "caution": "The crystal's structure or ground state is in some doubt; see the notes after the results.", "structure": {"cell": {"a": 3.168, "c": 6.561}, "sites": [["Ta", "1a", 0, 0, 0], ["Ta", "2h", 0.5, 0.5, 0.2705], ["Cr", "1b", 0, 0, 0.5]], "relaxed_in": "r²SCAN", "starting_structure": "a calculated one from the Alexandria database"}, "values": {"filled_shells": {"Ta 5d": {"electrons_per_atom": 4.0, "centre_eV": -1.95, "lower_mark_eV": -3.9, "upper_mark_eV": -0.4}, "Cr 3d": {"electrons_per_atom": 5.2, "centre_eV": -1.46, "lower_mark_eV": -3.3, "upper_mark_eV": -0.4}}, "states_at_the_fermi_level_per_eV_per_atom": 1.04, "mean_states_per_eV_per_atom_in_ranges_from_the_fermi_level": {"−1.5 to 0 eV": 1.46, "−0.3 to 0 eV": 1.23, "0 to 0.3 eV": 0.92, "0 to 1.5 eV": 0.56}, "shares_at_the_fermi_level_percent": {"Ta 5d": 59, "Cr 3d": 26, "the rest": 15}, "states_at_the_fermi_level_per_eV_per_atom_of_its_element": {"Ta 5d": 0.82, "Cr 3d": 1.09}}, "ground_state": {"method": "r²SCAN", "program": "our DFT code", "energy_above_hull_meV_per_atom": 81, "magnetic_order": "antiferromagnetic", "kind_of_order_is_decided_in_this_method": false}, "notes_on_the_results": {"notes": ["Within 1.5 eV of the Fermi level the density of states, per eV and atom and averaged over about 0.1 eV, is highest (1.66) at −0.60 eV. It stays above half of that from −1.98 to +0.23 eV, which reaches beyond those 1.5 eV. Within 1.5 eV of the Fermi level it is lowest (0.38) at +1.05 eV.", "The remaining notes are on the crystal's structure and ground state.", "The magnetic order is undecided, since the lowest states are too close to rank with confidence."]}, "run_times": {"this_property": ["Our DFT code, r²SCAN single point with density of states (8 atoms, 363 k-points, 2,205-point k-mesh for the density of states, spin-polarised): 34 s on 16 vCPUs (AMD EPYC)."]}}